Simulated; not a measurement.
{"formula": "Rb6U2Mo4O21", "space_group": "P-1", "property": "electric field gradients and quadrupole couplings", "method": {"name": "r²SCAN", "program": "dft", "known_error": "In our tests on 74 crystals, 83 quadrupole couplings of various elements lay typically 10% from the measured ones, and within 25% four times in five, though small ones can be far off."}, "notes": ["The gradients are for atoms at rest. Vzz is the tensor's principal value of largest size. A coupling is the size of eQVzz/h, for the isotope's tabulated quadrupole moment Q (Stone, IAEA, INDC(NDS)-0833, 2021). A site's number counts its element's sites in the structure's order. The gradients are calculated with harder PAW data than usual, which can change the gradients at elements other than U by about a tenth.", "Spin–orbit coupling is left out, which can move the gradients at and beside U. In our tests it moved some heavy elements' by next to nothing, and Bi's in Bi₂Se₃ by over half.", "The remaining notes are on the crystal's structure and ground state.", "Where empty 5f levels set the gap, that in r²SCAN can be far narrower than a hybrid functional's, and we haven't tested it against measurement.", "With spin–orbit coupling a gap in r²SCAN is usually too narrow, so it needn't be nearer the real one than the gap without."], "caution": "Some of these results are doubtful; see the notes after them.", "structure": {"cell": {"a": 10.151, "b": 10.174, "c": 13.246, "alpha": 76.83, "beta": 76.2, "gamma": 65.18}, "sites": [["Rb", "2i", 0.0329, 0.281, 0.4305], ["Rb", "2i", 0.1143, 0.333, 0.7764], ["Rb", "2i", 0.1997, 0.9454, 0.9403], ["Rb", "2i", 0.3023, 0.5475, 0.0638], ["Rb", "2i", 0.4147, 0.1353, 0.2199], ["Rb", "2i", 0.4465, 0.725, 0.4308], ["U", "2i", 0.0875, 0.9435, 0.2685], ["U", "2i", 0.2963, 0.6629, 0.7317], ["Mo", "2i", 0.0506, 0.2883, 0.0927], ["Mo", "2i", 0.2605, 0.5, 0.3765], ["Mo", "2i", 0.309, 0.0442, 0.5954], ["Mo", "2i", 0.4777, 0.2361, 0.8631], ["O", "2i", 0.0144, 0.7529, 0.0029], ["O", "2i", 0.081, 0.8696, 0.157], ["O", "2i", 0.0937, 0.5993, 0.8177], ["O", "2i", 0.1087, 0.9998, 0.3816], ["O", "2i", 0.1135, 0.1207, 0.6314], ["O", "2i", 0.1085, 0.8643, 0.7659], ["O", "2i", 0.1588, 0.3862, 0.0295], ["O", "2i", 0.171, 0.1227, 0.1605], ["O", "2i", 0.1796, 0.6951, 0.3612], ["O", "2i", 0.1896, 0.4322, 0.5007], ["O", "2i", 0.2142, 0.4379, 0.2813], ["O", "2i", 0.247, 0.6503, 0.6121], ["O", "2i", 0.3519, 0.0879, 0.4596], ["O", "2i", 0.354, 0.8482, 0.2214], ["O", "2i", 0.3681, 0.6659, 0.8454], ["O", "2i", 0.3735, 0.85, 0.6343], ["O", "2i", 0.377, 0.1201, 0.667], ["O", "2i", 0.3761, 0.401, 0.7851], ["O", "2i", 0.3824, 0.1198, 0.8988], ["O", "2i", 0.4551, 0.4463, 0.3632], ["O", "2i", 0.4819, 0.7274, 0.0268]], "relaxed_in": "r²SCAN", "starting_structure": "a calculated one from the Materials Project"}, "values": {"sites": {"Rb1": {"Vzz_1e21_V_per_m2": 2.69, "asymmetry": 0.69, "isotope": "87Rb", "quadrupole_coupling_size_MHz": 8.7, "highest_NQR_line_MHz": 4.68}, "Rb2": {"Vzz_1e21_V_per_m2": 3.46, "asymmetry": 0.76, "isotope": "87Rb", "quadrupole_coupling_size_MHz": 11.2, "highest_NQR_line_MHz": 6.1}, "Rb3": {"Vzz_1e21_V_per_m2": -3.07, "asymmetry": 0.75, "isotope": "87Rb", "quadrupole_coupling_size_MHz": 9.9, "highest_NQR_line_MHz": 5.4}, "Rb4": {"Vzz_1e21_V_per_m2": -3.01, "asymmetry": 0.97, "isotope": "87Rb", "quadrupole_coupling_size_MHz": 9.71, "highest_NQR_line_MHz": 5.56}, "Rb5": {"Vzz_1e21_V_per_m2": 3.19, "asymmetry": 0.53, "isotope": "87Rb", "quadrupole_coupling_size_MHz": 10.3, "highest_NQR_line_MHz": 5.38}, "Rb6": {"Vzz_1e21_V_per_m2": 4.59, "asymmetry": 0.86, "isotope": "87Rb", "quadrupole_coupling_size_MHz": 14.8, "highest_NQR_line_MHz": 8.27}, "U1": {"Vzz_1e21_V_per_m2": 84.9, "asymmetry": 0.28, "Vzz_axis": "towards a neighbouring O"}, "U2": {"Vzz_1e21_V_per_m2": 81.6, "asymmetry": 0.24, "Vzz_axis": "towards a neighbouring O"}, "Mo1": {"Vzz_1e21_V_per_m2": 5.23, "asymmetry": 0.65, "isotope": "95Mo", "quadrupole_coupling_size_MHz": 2.78, "highest_NQR_line_MHz": 0.781}, "Mo2": {"Vzz_1e21_V_per_m2": -2.65, "asymmetry": 0.52, "isotope": "95Mo", "quadrupole_coupling_size_MHz": 1.41, "highest_NQR_line_MHz": 0.403}, "Mo3": {"Vzz_1e21_V_per_m2": 5.28, "asymmetry": 0.83, "isotope": "95Mo", "quadrupole_coupling_size_MHz": 2.81, "highest_NQR_line_MHz": 0.764}, "Mo4": {"Vzz_1e21_V_per_m2": 4.46, "asymmetry": 0.37, "isotope": "95Mo", "quadrupole_coupling_size_MHz": 2.37, "highest_NQR_line_MHz": 0.694}, "O1": {"Vzz_1e21_V_per_m2": -1.74, "asymmetry": 0.45, "isotope": "17O", "quadrupole_coupling_size_MHz": 1.07, "highest_NQR_line_MHz": 0.311}, "O2": {"Vzz_1e21_V_per_m2": 1.0, "asymmetry": 0.62, "isotope": "17O", "quadrupole_coupling_size_MHz": 0.619, "highest_NQR_line_MHz": 0.174}, "O3": {"Vzz_1e21_V_per_m2": 2.59, "asymmetry": 0.84, "isotope": "17O", "quadrupole_coupling_size_MHz": 1.61, "highest_NQR_line_MHz": 0.436}, "O4": {"Vzz_1e21_V_per_m2": 1.21, "asymmetry": 0.22, "isotope": "17O", "quadrupole_coupling_size_MHz": 0.747, "highest_NQR_line_MHz": 0.222}, "O5": {"Vzz_1e21_V_per_m2": 2.96, "asymmetry": 0.44, "isotope": "17O", "quadrupole_coupling_size_MHz": 1.83, "highest_NQR_line_MHz": 0.531}, "O6": {"Vzz_1e21_V_per_m2": -1.52, "asymmetry": 0.18, "isotope": "17O", "quadrupole_coupling_size_MHz": 0.939, "highest_NQR_line_MHz": 0.28}, "O7": {"Vzz_1e21_V_per_m2": -1.0, "asymmetry": 0.25, "isotope": "17O", "quadrupole_coupling_size_MHz": 0.618, "highest_NQR_line_MHz": 0.183}, "O8": {"Vzz_1e21_V_per_m2": 2.6, "asymmetry": 0.51, "isotope": "17O", "quadrupole_coupling_size_MHz": 1.61, "highest_NQR_line_MHz": 0.462}, "O9": {"Vzz_1e21_V_per_m2": 3.05, "asymmetry": 0.21, "isotope": "17O", "quadrupole_coupling_size_MHz": 1.89, "highest_NQR_line_MHz": 0.561}, "O10": {"Vzz_1e21_V_per_m2": -1.24, "asymmetry": 0.79, "isotope": "17O", "quadrupole_coupling_size_MHz": 0.765, "highest_NQR_line_MHz": 0.209}, "O11": {"Vzz_1e21_V_per_m2": -1.51, "asymmetry": 0.32, "isotope": "17O", "quadrupole_coupling_size_MHz": 0.935, "highest_NQR_line_MHz": 0.275}, "O12": {"Vzz_1e21_V_per_m2": 1.41, "asymmetry": 0.19, "isotope": "17O", "quadrupole_coupling_size_MHz": 0.87, "highest_NQR_line_MHz": 0.259}, "O13": {"Vzz_1e21_V_per_m2": -1.33, "asymmetry": 0.76, "isotope": "17O", "quadrupole_coupling_size_MHz": 0.824, "highest_NQR_line_MHz": 0.227}, "O14": {"Vzz_1e21_V_per_m2": 3.16, "asymmetry": 0.21, "isotope": "17O", "quadrupole_coupling_size_MHz": 1.96, "highest_NQR_line_MHz": 0.583}, "O15": {"Vzz_1e21_V_per_m2": 1.37, "asymmetry": 0.43, "isotope": "17O", "quadrupole_coupling_size_MHz": 0.847, "highest_NQR_line_MHz": 0.246}, "O16": {"Vzz_1e21_V_per_m2": 3.09, "asymmetry": 0.33, "isotope": "17O", "quadrupole_coupling_size_MHz": 1.91, "highest_NQR_line_MHz": 0.562}, "O17": {"Vzz_1e21_V_per_m2": 1.49, "asymmetry": 0.91, "isotope": "17O", "quadrupole_coupling_size_MHz": 0.924, "highest_NQR_line_MHz": 0.248}, "O18": {"Vzz_1e21_V_per_m2": 3.07, "asymmetry": 0.23, "isotope": "17O", "quadrupole_coupling_size_MHz": 1.9, "highest_NQR_line_MHz": 0.565}, "O19": {"Vzz_1e21_V_per_m2": -1.85, "asymmetry": 0.45, "isotope": "17O", "quadrupole_coupling_size_MHz": 1.14, "highest_NQR_line_MHz": 0.331}, "O20": {"Vzz_1e21_V_per_m2": 2.92, "asymmetry": 0.33, "isotope": "17O", "quadrupole_coupling_size_MHz": 1.81, "highest_NQR_line_MHz": 0.532}, "O21": {"Vzz_1e21_V_per_m2": -1.57, "asymmetry": 0.3, "isotope": "17O", "quadrupole_coupling_size_MHz": 0.971, "highest_NQR_line_MHz": 0.287}}}, "ground_state": {"method": "r²SCAN", "program": "dft", "energy_above_hull_meV_per_atom": 0, "magnetic_order": "none"}, "notes_on_the_results": {"notes": ["Where the asymmetry is near 1, Vzz's sign and axis say little.", "The remaining notes are on the crystal's structure and ground state.", "The ground state's band edges weren't searched for again with spin–orbit coupling, so its gap with that may be too wide."]}, "run_times": {"this_property": ["r²SCAN single point with electric field gradients (66 atoms, 48 k-points, 800 eV cutoff): 12 min on 16 vCPUs (AMD EPYC)."]}}